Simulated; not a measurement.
{"formula": "Th2CoC", "space_group": "Cmcm", "property": "optical response and colour of a metal", "method": {"name": "r²SCAN", "program": "dft", "known_error": "In our tests on 21 metals, its reflectance near 633 nm missed the measured one by 4 percentage points in the median, but by 19 to 28 in copper, TiN and AuAl₂, and in an earlier test by 38 in VN."}, "notes": ["The spectrum is that of independent particles, without local fields or spin–orbit coupling. The free electrons' damping isn't calculated, but taken as 0.1 eV. The transitions between bands are smeared by 0.1 eV, and their lifetimes, which would smooth peaks and dips, are left out.", "A reflectance is a flat surface's at normal incidence, and the colour is that of its mirror reflection in daylight. They and ε are means over polarisations. The film is free-standing and has that mean ε, and the sunlight is AM1.5G. The sphere is far smaller than the wavelength, and a value for a range is a mean over photon energy.", "The lowest plasmon is taken as the first energy at which ε₁ rises through zero with an ε₂ under 2, or under 5 if that zero is sharp. The strongest peak of energy loss can lie far higher. Over 8 eV ε₁ often grazes zero, so the plasmon can be many eV wide, and another zero could have counted. Its energy hasn't been tested against measurement.", "The remaining notes are on the crystal's structure and ground state.", "r²SCAN puts the magnetic metals Cr, Fe and Co too low in energy beside many of their compounds, so one that has been made can seem unstable, most of all where that element is among its competing phases."], "structure": {"cell": {"a": 3.776, "b": 21.961, "c": 3.813}, "sites": [["Th", "4c", 0, 0.0713, 0.25], ["Th", "4c", 0, 0.3084, 0.25], ["Co", "4c", 0, 0.4575, 0.25], ["C", "4c", 0, 0.1903, 0.25]], "relaxed_in": "r²SCAN", "starting_structure": "a calculated one from the Alexandria database"}, "values": {"unscreened_plasma_energy_of_free_electrons_eV": 3.74, "least_unscreened_plasma_energy_over_polarisations_eV": 1.38, "polarisation_of_plasmon_and_onset": "along c", "lowest_plasmon_eV": 13.81, "interband_onset_eV": null, "reflectance_percent": {"450 nm": 55, "550 nm": 56, "633 nm": 58, "650 nm": 58}, "permittivity_at_633_nm": {"ε1": -1.5, "ε2": 23}, "interband_ε2": {"0.5 eV": 47, "0.75 eV": 43, "1 eV": 37, "1.25 eV": 35, "1.5 eV": 30, "2 eV": 23, "3 eV": 13, "5 eV": 8.6}, "plasmonic_quality_−ε1/ε2_at_633_nm": 0.06, "colour_CIELAB": {"L*": 80, "a*": 1, "b*": 2, "C*": 2}, "sunlight_absorbed_by_an_opaque_piece_percent": 40, "daylight_through_a_10_nm_film_percent": 21, "width_of_hyperbolic_range_eV": 0.02, "absorption_of_a_small_sphere_in_water_um2_per_um3": {"400 to 700 nm": 15, "700 to 1350 nm": 4.3}, "mean_interband_ε2_from_800_to_2500_nm": 38}, "ground_state": {"method": "r²SCAN", "program": "dft", "energy_above_hull_meV_per_atom": 9, "magnetic_order": "none"}, "notes_on_the_results": {"notes": ["The free electrons' plasma energy is 3.74 eV (4.3 along a, 1.4 along b and 4.7 along c). The plasmon is given for light polarised along c, where the crystal conducts best. That polarisation's ε₁ first rises through zero at 3.47 eV, but with an ε₂ of 8.8 that is too damped to count as a plasmon. The lowest zero that is sharp, or has little loss, is the plasmon at 13.81 eV.", "Up to 8 eV, the mean ε₂ of the transitions between bands has a local peak of 12 at 4.4 eV. For light polarised along c, the ε₂ of the transitions between bands is already over 1 at 0.3 eV, the lowest energy that is looked at, so no onset is given. A clear window, in which it stays under 1 just above the plasmon, is looked for only where the plasmon lies under 5 eV.", "At 633 nm, by axis, ε is −5.2 + 22i along a, 4.5 + 28i along b and −3.8 + 19i along c. Depending on the polarisation, it reflects 60% along a, 57% along b and 57% along c, a contrast of 3 points.", "The absorption of a small sphere of it in water has no strong, clear peak between 0.5 and 5 eV, but rises to 62 μm² per μm³ by 5 eV. The sphere's plasmon needs ε₁ near −3.5 and a small ε₂.", "From 0.3 eV, the lowest energy that is looked at, to 2.35 eV, ε₁ is negative for one polarisation and positive for another, and that is the widest of several such stretches. But to count as hyperbolic it has to be larger in size than ε₂ in both, and no such range is 0.05 eV wide. Within that stretch it comes nearest at 0.35 eV, where ε is −120 + 123i along a, 28 + 27i along b and −124 + 116i along c."]}, "run_times": {"this_property": ["r²SCAN single point with independent-particle optics (8 atoms, 480 k-points, 240-point k-mesh for the optics, 150 bands, k·p interpolation between the k-points): 3.6 min on 4 vCPUs (Intel Xeon)."]}}